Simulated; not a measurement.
{"formula": "BaNd2CoO5", "space_group": "Immm", "property": "Bader charges", "method": {"name": "r²SCAN+U (U = 2.3 eV on Co), with Bader's analysis of the density", "program": "our DFT code", "known_error": "In our tests on ten compounds of lanthanides with 4f in the core, our DFT code's charge on the lanthanide was 0.03 to 0.08 e higher than VASP's, and no other element's differed by more."}, "notes": ["A Bader charge is not an oxidation state: in a salt it's usually smaller, and in an alloy it also counts how the atoms share the space.", "Our own script averages the atoms' charges, and gives any maximum of the density on a bond between two like atoms of a non-metal or metalloid to those atoms.", "The remaining notes are on the crystal's structure and ground state.", "Nd is calculated as trivalent, with its 4f electrons held in the core, so their moment and levels are left out. Its PAW file is pslibrary's, regenerated with an added f projector that was set by agreement with VASP.", "In our tests on oxides, the gap in r²SCAN with a U missed measured ones by 0.5 eV on average, and was about as often too wide as too narrow.", "r²SCAN+U can choose the wrong magnetic order, or give one to a crystal that really has none."], "values": {"mean_charges_e": {"Ba": 1.56, "Nd": 2.12, "Co": 1.31, "O": -1.42}, "mean_basin_volumes_Å3": {"Ba": 24.2, "Nd": 16.4, "Co": 9.1, "O": 13.8}}, "structure": {"cell": {"a": 3.818, "b": 5.963, "c": 11.87}, "sites": [["Ba", "2a", 0, 0, 0], ["Nd", "4j", 0.5, 0, 0.2971], ["Co", "2c", 0.5, 0.5, 0], ["O", "2d", 0.5, 0, 0.5], ["O", "8l", 0, 0.2428, 0.3543]], "relaxed_in": "r²SCAN+U (U = 2.3 eV on Co)", "starting_structure": "a measured one from the Crystallography Open Database"}, "ground_state": {"method": "r²SCAN+U", "program": "our DFT code", "energy_above_hull_meV_per_atom": 0, "magnetic_order_without_4f_moments": "antiferromagnetic"}, "run_times": {"this_property": ["Our DFT code, r²SCAN+U single point with Bader charges (18 atoms, 162 k-points, spin-polarised): 40 s on 16 vCPUs (AMD EPYC)."]}}